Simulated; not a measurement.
{"formula": "Cs3Pm3PuS8", "space_group": "R-3m", "property": "band gap", "method": {"name": "HSE06, without phonons or spin–orbit coupling", "program": "Our DFT code (and our DFT code for the ground state's spin–orbit coupling)", "known_error": "We have no test on such magnets, and in our tests on four magnetic dioxides of actinides HSE06 missed the measured gap by 0.3 eV on average."}, "notes": ["Whether the gap is direct is judged in the zone of the magnetic cell, which is twice as large as the crystal's primitive cell and folds its bands.", "Real 4f levels can lie within the gap, and absorb light below it.", "Spin–orbit coupling, which is left out, splits a partly filled f shell, and may change this gap markedly.", "The remaining notes are on the crystal's structure and ground state.", "Pm is calculated as trivalent, with its 4f electrons held in the core, so their moment and levels are left out. Its PAW file is pslibrary's, regenerated with an added f projector that was set by agreement with VASP.", "A partly filled 5f shell has several states in r²SCAN, and a calculation can end in one that is up to 0.1 eV per atom above the lowest, with another gap and another ranking of the magnetic orders.", "r²SCAN puts the filled 5f levels of plutonium too high and the empty ones too low, so the real gap may be much wider than r²SCAN's.", "r²SCAN+rVV10 can choose the wrong magnetic order, or give one to a crystal that really has none."], "caution": "The crystal's structure or ground state is in some doubt; see the notes after the results.", "structure": {"cell": {"a": 8.24, "c": 24.44}, "sites": [["Cs", "9d", 0.5, 0, 0.5], ["Pm", "9e", 0.5, 0, 0], ["Pu", "3a", 0, 0, 0], ["S", "6c", 0, 0, 0.2713], ["S", "18h", 0.1603, 0.8397, 0.0599]], "relaxed_in": "r²SCAN+rVV10", "starting_structure": "a calculated one from the Alexandria database"}, "values": {"band_gap_eV": 2.12, "gap_type": "indirect, but nearly direct", "least_direct_gap_eV": 2.13, "band_gap_with_spin_orbit_eV": null}, "ground_state": {"method": "r²SCAN+rVV10", "program": "Our DFT code, and our DFT code for spin–orbit coupling", "energy_above_hull_meV_per_atom": 16, "band_gap_eV": 0.96, "band_gap_with_spin_orbit_eV": 0.82, "magnetic_order_without_4f_moments": "antiferromagnetic"}, "notes_on_the_results": {"notes": ["HSE06 with spin–orbit coupling isn't set up here for magnets. The change that the coupling makes in r²SCAN+rVV10 would leave a gap of 1.98 eV, but what it does to this partly filled shell there needn't hold in HSE06.", "The remaining notes are on the crystal's structure and ground state.", "The ground state's moments on plutonium are the spins alone, without the orbital moments that spin–orbit coupling brings. The real moments on plutonium, and their order, may be quite different, or they may vanish.", "The earlier builds can't add it with PAW files that hold 4f electrons in the core. The runs started from the ground state's moments, but not from its filling of the f orbitals, and may have ended in another. The two runs' gaps are 0.91 eV with the coupling and 1.05 eV without it, and the gap that is given adds that change to the ground state's own. The run with the coupling was started afresh, and also from the state without it. They ended up to 2.6 meV per atom apart, and the lowest is given, though there may be lower states. The spins' common axis was held where it started, and another may be lower in energy."]}, "run_times": {"this_property": ["Our DFT code, HSE06 single point with band energies, 2 runs (30 atoms, 8 k-points, bands at 6 k-points, spin-polarised): 18 to 28 min each on 32 vCPUs (AMD EPYC).", "Our DFT code, PBEsol+U single point, 2 runs (30 atoms, 4 k-points, spin-polarised): 28 to 98 s each on 4 vCPUs (Intel Xeon).", "Our DFT code, PBEsol+U single point (30 atoms, 4 k-points, spin-polarised): 76 s on 16 vCPUs (Intel Xeon).", "Our DFT code, PBEsol+U search for the lowest filling of the orbitals (30 atoms, 4 k-points, spin-polarised, light settings): 5.8 min on 4 vCPUs (Intel Xeon).", "Together these used 25 vCPU-hours."]}}